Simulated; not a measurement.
{"formula": "C18H28CoN14O2S2", "space_group": "P-1", "property": "relaxed structure and formation energy", "method": {"name": "r²SCAN+rVV10", "program": "dft", "known_error": "On molecular and organic crystals with hydrogen in our tests, none with a Hubbard U, it put 14 formation energies 0.1 eV per atom below their measured enthalpies, and made volumes 5% too small, on average. Its competing phases and elements may have used one too. Put on one zero, their energies agreed within 0.13 meV per atom in nine of ten, but about one magnetic run in fifty ended in another state."}, "notes": ["The hull is built from a list of measured and predicted phases of these elements, in the same method. Most of those were relaxed by a learned potential and then loosely by DFT, which in a few left the potential's cell as it was.", "In our tests the cohesive energies of 22 transition metals missed by 0.4 eV per atom on average, and a compound carries its elements' errors in proportion.", "The formation energy leaves out zero-point energy, which matters with so much hydrogen.", "An organic compound can lie far above the hull and still keep, since its bonds change only over high barriers.", "The groups are judged by their atoms' distances, and leave out bonds to metals.", "A label such as C1 counts that element's sites, in the structure's order.", "Our list of phases has no other structure of this formula, so none was compared.", "Without a U, the gap in r²SCAN+rVV10 of a compound with moments on an open d shell can be several times too narrow.", "r²SCAN+rVV10 can choose the wrong magnetic order, or give one to a crystal that really has none."], "caution": "Some of these results are doubtful; see the notes after them.", "structure": {"cell": {"a": 7.501, "b": 8.992, "c": 10.291, "alpha": 114.85, "beta": 91.24, "gamma": 94.48}, "sites": [["Co", "1a", 0, 0, 0], ["C", "2i", 0.0739, 0.8276, 0.675], ["C", "2i", 0.1488, 0.0835, 0.7565], ["C", "2i", 0.1541, 0.685, -0.0035], ["C", "2i", 0.2679, 0.0893, 0.5325], ["C", "2i", 0.3185, 0.2639, 0.1553], ["C", "2i", 0.3913, 0.0387, 0.1478], ["C", "2i", 0.4082, 0.509, 0.5309], ["C", "2i", 0.4157, 0.5547, 0.6912], ["C", "2i", 0.4706, 0.0866, 0.5354], ["O", "2i", -0.0114, 0.4251, 0.6921], ["N", "2i", 0.0641, 0.7696, 0.9676], ["N", "2i", 0.0786, 0.9695, 0.7954], ["N", "2i", 0.1358, 0.8484, 0.564], ["N", "2i", 0.183, 0.0124, 0.6178], ["N", "2i", 0.2607, 0.1052, 0.1023], ["N", "2i", 0.4758, 0.2901, 0.2283], ["N", "2i", 0.4756, 0.853, 0.7746], ["H", "2i", 0.0627, 0.5643, 0.2193], ["H", "2i", 0.0261, 0.7084, 0.67], ["H", "2i", 0.0752, 0.6736, 0.3823], ["H", "2i", 0.1736, 0.2142, 0.8234], ["H", "2i", 0.2086, 0.0236, 0.423], ["H", "2i", 0.2296, 0.215, 0.5762], ["H", "2i", 0.2498, 0.3588, 0.1433], ["H", "2i", 0.2818, 0.5645, 0.7312], ["H", "2i", 0.3221, 0.3932, 0.4781], ["H", "2i", 0.3406, 0.601, 0.5101], ["H", "2i", 0.3893, 0.9093, 0.1227], ["H", "2i", 0.4738, 0.8509, 0.3532], ["H", "2i", 0.4773, 0.8414, 0.5209], ["H", "2i", 0.4779, 0.463, 0.7161], ["S", "2i", 0.2859, 0.5729, 0.0358]], "relaxed_in": "r²SCAN+rVV10", "before_relaxation": {"source": "a measured one from the Crystallography Open Database", "space_group": "P-1", "cell": {"a": 7.713, "b": 9.26, "c": 10.272, "alpha": 113.99, "beta": 91.89, "gamma": 94.89}, "sites": [["Co", "1a", 0, 0, 0], ["C", "2i", 0.0833, 0.828, 0.6771], ["C", "2i", 0.1601, 0.0721, 0.7538], ["C", "2i", 0.1606, 0.6986, 0.008], ["C", "2i", 0.272, 0.079, 0.53], ["C", "2i", 0.3043, 0.2683, 0.1582], ["C", "2i", 0.3834, 0.0563, 0.1485], ["C", "2i", 0.4149, 0.509, 0.535], ["C", "2i", 0.4355, 0.5496, 0.6942], ["C", "2i", 0.4683, 0.081, 0.534], ["O", "2i", 0.0035, 0.4225, 0.6903], ["N", "2i", 0.0748, 0.7793, 0.9809], ["N", "2i", 0.0906, 0.9645, 0.7963], ["N", "2i", 0.1435, 0.8462, 0.5661], ["N", "2i", 0.1921, 0.0047, 0.6179], ["N", "2i", 0.2507, 0.1156, 0.1056], ["N", "2i", 0.4583, 0.2986, 0.2286], ["N", "2i", 0.4882, 0.8384, 0.7759], ["H", "2i", 0.021, 0.566, 0.229], ["H", "2i", 0.0395, 0.7298, 0.674], ["H", "2i", 0.07, 0.641, 0.371], ["H", "2i", 0.1832, 0.1802, 0.8116], ["H", "2i", 0.2238, 0.0219, 0.432], ["H", "2i", 0.2425, 0.1874, 0.5632], ["H", "2i", 0.2419, 0.3447, 0.1473], ["H", "2i", 0.3212, 0.5548, 0.7316], ["H", "2i", 0.3387, 0.4106, 0.4883], ["H", "2i", 0.3589, 0.5921, 0.521], ["H", "2i", 0.3836, 0.9484, 0.1261], ["H", "2i", 0.4849, 0.868, 0.3672], ["H", "2i", 0.4857, 0.8549, 0.5144], ["H", "2i", 0.4898, 0.4663, 0.7091], ["S", "2i", 0.2907, 0.5886, 0.0458]]}}, "values": {"formation_energy_eV_per_atom": -0.125, "energy_above_hull_meV_per_atom": 196, "cohesive_energy_eV_per_atom": 4.56, "band_gap_eV": 1.5, "gap_is_direct": false, "least_direct_gap_eV": 1.52, "density_g_per_cm3": 1.58, "volume_Å3_per_atom": 9.64, "magnetic_order": "ferromagnetic", "kind_of_order_is_decided_in_this_method": false, "net_moment_μB_per_formula_unit": 3.0, "covalent_groups_of_non_metals_per_formula_unit": {"C8H12N6": 2, "CNS": 2, "H2O": 2}, "dimensions_of_bonding": 2, "is_polar": false, "nearest_neighbours_Å": {"O–H": 0.97, "C–H": 1.08, "C–N": 1.18, "C–S": 1.62, "Co–N": 2.05}, "neighbours": {"Co": "6 N (2 at 2.05, 2 at 2.11 and 2 at 2.15 Å) [CoN₆ octahedron, angles 86 to 94°]", "C1, C2, C5 and C6": "1 H at 1.08 Å and 2 N at 1.32 to 1.36 Å (N–C–N 109 to 114°)", "C3": "1 N at 1.18 Å and 1 S at 1.62 Å (N–C–S 178°)", "C4 and C8": "2 H at 1.09 Å (108° apart), 1 N at 1.46 Å and 1 C at 1.52 Å (N–C–C 112 to 113°)", "C7 and C9": "2 H at 1.09 to 1.10 Å (106 to 107° apart) and 2 C at 1.52 Å (C–C–C 113°)", "O": "2 H at 0.97 and 0.98 Å (105° apart)", "N1": "1 C at 1.18 Å and 1 Co at 2.05 Å (C–N–Co 150°)", "N2 and N5": "2 C at 1.33 to 1.36 Å (104° apart) and 1 Co at 2.11 to 2.15 Å", "N3 and N7": "1 C at 1.32 Å and 1 N at 1.35 Å (C–N–N 103°)", "N4 and N6": "2 C at 1.33 to 1.46 Å and 1 N at 1.35 Å", "H1": "1 O at 0.97 Å, facing 1 S at 2.57 Å (O–H···S 162°)", "H2, H4, H5, H6, H7, H8, H9, H10, H11, H12, H13 and H14": "1 C at 1.08 to 1.10 Å", "H3": "1 O at 0.98 Å, facing 1 N at 1.89 Å (O–H···N 160°)", "S": "1 C at 1.62 Å"}, "lowest_mixture_of_other_formulas": [{"formula": "C3H6N6", "space_group": "P2_1/c", "share_of_atoms": 0.295, "formation_energy_eV_per_atom": -0.23}, {"formula": "C", "share_of_atoms": 0.203}, {"formula": "NH3", "space_group": "P2_13", "share_of_atoms": 0.185, "formation_energy_eV_per_atom": -0.365, "structure_is_from": "the Materials Project"}, {"formula": "NH4CH2O2N", "space_group": "Ibam", "share_of_atoms": 0.169, "formation_energy_eV_per_atom": -0.731, "structure_is_from": "the Materials Project"}, {"formula": "(NH4)2S", "space_group": "Fm-3m", "share_of_atoms": 0.113, "formation_energy_eV_per_atom": -0.377, "structure_is_from": "OQMD"}, {"formula": "Co3S4", "space_group": "Fd-3m", "share_of_atoms": 0.036, "formation_energy_eV_per_atom": -0.559, "structure_is_from": "the Materials Project"}], "energy_above_that_mixture_meV_per_atom": 196}, "measured": ["Measured at an unlisted temperature: a = 7.713 Å, b = 9.260 Å, c = 10.272 Å, α = 113.99°, β = 91.89° and γ = 94.89° (Tao et al., Acta Crystallographica C, 2013; COD 2019013). The relaxed volume is 5.9% smaller. In the measured cell, the relaxed fractional coordinates put every atom but H within 0.18 Å of its measured place, and every H within 0.36 Å. A measured place of H is often rough, above all where it was found with X-rays, which hardly see H and put it too near the atom that it is bonded to. One C atom's nearest N in the measured crystal lies at 1.15 Å, and in the relaxed one those two lie 1.18 Å apart. Either the calculation or the measurement may be at fault, since published coordinates are often much less sure than the cell."], "notes_on_the_results": {"notes": ["DFT reaches this structure both by itself and after a learned potential has taken the relaxation's first steps. No distortion of lower symmetry was looked for, except any that an order of spins or orbitals brings, so the crystal may be unstable against one.", "Its volume ends 6% smaller than in the measured structure from which it began. The calculation leaves out thermal and zero-point expansion.", "The strongest bonds, judged by their lengths, form layers and separate H₂O groups, and the shortest contact between those is N–H at 1.89 Å. Between atoms other than H it is O–N at 2.82 Å.", "The formation energy is relative to ferromagnetic fcc Co (lower in r²SCAN+rVV10 than its usual form), graphite, O₂ molecules, N₂ molecules, H₂ molecules and orthorhombic S₈.", "The magnetic order is undecided, since the lowest states are too close to rank with confidence. The spins lie 7.5 Å or more apart and hardly couple, so they would be paramagnetic at all but the lowest temperatures.", "With one of its ions in another spin state, the crystal lies about as low, and the real one may be in that state.", "The band gap is indirect, from Γ to the zone-boundary point k = (0.5, −0.5, 0). Both edges of the gap belong to the minority spin. The least direct gap within one spin lies at a point near k = (0.22, 0.17, 0). Here k is in the reciprocal axes of the conventional cell."]}, "run_times": {"relaxation_and_ground_state": ["The learned potential PET-OMat, first guess at the structure, which DFT may not use (65 atoms): 46 s on 4 vCPUs (AMD EPYC).", "r²SCAN+rVV10 single point, 18 runs: from 11 s (65 atoms, 12 k-points, light settings) to 70 s (65 atoms, 72 k-points, spin-polarised) on 16 vCPUs (AMD EPYC), summing to 7.6 min.", "r²SCAN+rVV10 relaxation, 9 runs (spin-polarised): from 53 s (65 atoms, 12 k-points, 13 steps) to 3.7 min (65 atoms, 36 k-points, 19 steps) on 16 vCPUs (AMD EPYC), summing to 16 min.", "r²SCAN+rVV10 single point with band energies, 2 runs (65 atoms, 72 k-points, spin-polarised): 76 s (bands at 44 k-points) and 2.3 min (bands at 78 k-points) on 16 vCPUs (AMD EPYC).", "Together these used 7.4 vCPU-hours."]}}